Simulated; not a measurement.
{"formula": "Rb2Ag2ZrSe3S", "space_group": "P1", "property": "effective masses", "method": {"name": "r²SCAN+rVV10 without spin–orbit coupling or phonons, as the bare bands' conductivity masses, averaged over each edge's carriers at 300 K", "program": "The DFT code and BoltzTraP2 26.3.1", "known_error": "In our tests against HSE06 with spin–orbit coupling, r²SCAN's mean masses were 8% off for the electrons of 12 semiconductors and 13% off for the holes of nine, which were mostly too light."}, "notes": ["A carrier's mass is the harmonic mean over directions.", "The distance to the next band is the least at one k-point, among the states within 0.1 eV of the edge.", "Coordinates of k are in the reciprocal axes of the conventional cell.", "The remaining notes are on the crystal's structure and ground state.", "r²SCAN+rVV10 puts Cu's and Ag's filled d levels too high, so such a compound's gap is typically 0.6 to 1.1 eV too narrow, and can close."], "values": {"electron_mass_mₑ": 0.42, "electron_masses_by_direction_mₑ": {"at 17° from the normal to the ab plane": 0.37, "at 19° from b": 0.4, "at 8° from the normal to the bc plane": 0.53}, "electron_density_of_states_mass_mₑ": 0.41, "effective_density_of_conduction_states_at_300_K_per_cm3": 6.5e+18, "conduction_bottom_at": "Γ", "distance_to_the_next_conduction_band_eV": 0.56, "hole_mass_mₑ": 0.98, "hole_masses_by_direction_mₑ": {"at 7° from [110]": 0.73, "at 7° from [1−10]": 0.88, "normal to the ab plane": 1.7}, "hole_density_of_states_mass_mₑ": 2.3, "effective_density_of_valence_states_at_300_K_per_cm3": 8.9e+19, "valence_top_at": "zone-boundary point k = (0.5, 0, 0)", "distance_to_the_next_valence_band_eV": 0.15}, "structure": {"cell": {"a": 6.141, "b": 6.158, "c": 7.515, "alpha": 65.92, "beta": 90.05, "gamma": 89.41}, "sites": [["Rb", "1a", 0, 0, 0], ["Rb", "1a", 0.4675, 0.504, -0.0031], ["Ag", "1a", 0.2334, 0.5029, 0.5058], ["Ag", "1a", 0.747, 0.9927, 0.5075], ["Zr", "1a", 0.7352, 0.4965, 0.5035], ["Se", "1a", 0.4981, 0.8463, 0.2847], ["Se", "1a", 0.5024, 0.1504, 0.7249], ["Se", "1a", 0.9717, 0.3717, 0.2808], ["S", "1a", 0.9589, 0.6122, 0.7144]], "relaxed_in": "r²SCAN+rVV10", "starting_structure": "a calculated one from the Open Quantum Materials Database"}, "ground_state": {"method": "r²SCAN+rVV10", "program": "dft", "energy_above_hull_meV_per_atom": 24, "magnetic_order": "none"}, "run_times": {"this_property": ["r²SCAN+rVV10 single point with band energies, 5 runs (9 atoms, 36 k-points): from 15 s (bands at 122 k-points) to 25 s (bands at 320 k-points) on 16 vCPUs (AMD EPYC), summing to 1.7 min.", "BoltzTraP2, band interpolation and Boltzmann transport (9 atoms, 4 bands, 654 irreducible k-points): 8 s on 4 vCPUs (AMD EPYC).", "Together these used 28 vCPU-minutes."]}}